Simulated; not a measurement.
{"material": "amorphous Al₀.₅Ti₀.₅O₁.₅N₀.₁₇ on 4H-SiC", "family": "amorphous insulators on GaN and silicon carbide", "design": {"channel": "4H-SiC", "host": "Ti", "guest": "Al", "share": 0.5, "nitrogen": 0.1}, "what": "one cell of amorphous Al₀.₅Ti₀.₅O₁.₅N₀.₁₇", "formula": "Al21Ti21N7O63", "method": "Quenched from the melt with the learned potential PET-MAD, which also gave the vibrations, and relaxed with its cell in r²SCAN (our DFT code). The gap with vibrations is from one snapshot, so its difference from the gap at rest is noisy. A gap is at Γ. It passes over one filled level for every 20 anions, and up to as many empty ones that are spread over fewer than ten atoms. The optical permittivity is from r²SCAN in VASP.", "check_against_measurements": {"summary": "Barriers for holes were compared with 18 photoemission values from three groups, mostly of simple oxides on GaN. A change of insulator within one group's values was 0.63 eV off, against 1.03 eV for predicting no change, but among the metal oxides alone it was hardly better than predicting no change. Barriers for electrons failed the same check (1.6 eV off, no better than no change), and oxynitrides, the interface's own dipole and the other properties are unchecked.", "properties": {"barrier for holes": {"bar": "missed, with an error in a change of 0.63 eV, where 0.5 was allowed and predicting no change gives 1.03", "least_change_taken_as_resolved": "0.65 eV"}}, "failed": {"barrier for electrons": "an error in a change of 1.63 eV, against a bar of 0.50 and 1.60 for predicting no change"}}, "known_limit": "Against 12 measured cases on GaN and SiC, ten of this method's conduction edges were within about 0.8 eV, as often high as low. MgO's was about 3 eV too low, and that of an oxide of Al and Ti 1.5 eV too high. So a change in the barrier for electrons between insulators was no better than predicting none.", "caveats": ["By our own rule, a cell is partly crystallised if its cations' strongest Bragg peak is over half a perfect crystal's. Glassy ones have 0.15 to 0.4 of it, and some lie between.", "The hybrid's gaps of these glasses can miss those of real films by about 2 eV either way. Silica's is 9.9 eV against a measured 8.9 (Afanas'ev and Stesmans, 2000), and MgO's barriers on GaN are 2.3 eV for holes and 0.1 for electrons, against a measured 1.2 and 2.8 (Supardan and colleagues, 2019)."], "quench_ps": 13.8, "partly_crystallised": false, "density_g_cm3": 3.157, "optical_permittivity_zz": 4.03, "gap_ev": {"r2scan": 3.141, "hse06": 4.059, "dielectric_dependent_pbe0": 4.808, "dielectric_dependent_pbe0_with_vibrations": 4.889}, "cations": {"Al": {"anions_around": 4.476, "median_bond_angstrom": 1.808}, "Ti": {"anions_around": 5.238, "median_bond_angstrom": 1.951}}, "largest_force_left_ev_angstrom": 0.181, "structure_from_learned_potential": {"lattice_angstrom": [[11.191, 0.0, 0.0], [0.0, 11.191, 0.0], [0.0, 0.0, 11.191]], "sites_fractional": [["O", 0.3024, 0.2935, 0.9848], ["O", 0.2023, 0.4407, 0.1451], ["O", 0.0869, 0.2378, 0.0622], ["O", 0.3545, 0.7106, 0.2407], ["Al", 0.4228, 0.3761, 0.3233], ["Al", 0.286, 0.957, 0.0463], ["Al", 0.6725, 0.2642, 0.3075], ["Ti", 0.991, 0.9009, 0.3893], ["O", 0.606, 0.1535, 0.2118], ["O", 0.4074, 0.5192, 0.0966], ["N", 0.9179, 0.1664, 0.8811], ["Ti", 0.4206, 0.5598, 0.7259], ["O", 0.8227, 0.3709, 0.5965], ["O", 0.7844, 0.7819, 0.2539], ["O", 0.676, 0.7359, 0.5379], ["Ti", 0.9174, 0.5825, 0.9204], ["Al", 0.178, 0.2392, 0.6799], ["O", 0.7246, 0.2021, 0.4436], ["N", 0.3944, 0.6016, 0.5528], ["Al", 0.7107, 0.2638, 0.6053], ["O", 0.8275, 0.6458, 0.0493], ["Al", 0.4087, 0.6836, 0.3951], ["O", 0.7828, 0.3244, 0.2146], ["Al", 0.8943, 0.4859, 0.6596], ["O", 0.0433, 0.0566, 0.3596], ["O", 0.9706, 0.7259, 0.87], ["Al", 0.4982, 0.2632, 0.7482], ["O", 0.5724, 0.3787, 0.3306], ["O", 0.4124, 0.06, 0.0513], ["O", 0.0507, 0.4936, 0.9106], ["O", 0.3676, 0.8177, 0.0382], ["O", 0.4888, 0.129, 0.8249], ["O", 0.9561, 0.9415, 0.7725], ["Al", 0.7544, 0.0583, 0.4937], ["O", 0.6766, 0.0933, 0.9744], ["O", 0.3394, 0.3209, 0.4493], ["N", 0.6535, 0.457, 0.0097], ["O", 0.3509, 0.52, 0.3404], ["O", 0.8411, 0.9396, 0.4384], ["Ti", 0.3632, 0.4327, 0.9535], ["Ti", 0.8293, 0.0727, 0.9998], ["Ti", 0.255, 0.4794, 0.5093], ["O", 0.2767, 0.461, 0.6731], ["Ti", 0.2915, 0.7374, 0.5977], ["O", 0.799, 0.1137, 0.6372], ["N", 0.3433, 0.8293, 0.4754], ["O", 0.7377, 0.789, 0.7813], ["O", 0.2744, 0.5386, 0.8703], ["Ti", 0.9729, 0.6956, 0.2552], ["O", 0.1325, 0.2544, 0.2712], ["Ti", 0.7312, 0.7842, 0.1024], ["Al", 0.5476, 0.5741, 0.0463], ["Ti", 0.0684, 0.4561, 0.248], ["O", 0.0746, 0.1129, 0.6627], ["O", 0.4652, 0.9217, 0.846], ["O", 0.87, 0.6364, 0.607], ["O", 0.8885, 0.3968, 0.0058], ["Ti", 0.4611, 0.9445, 0.429], ["Al", 0.426, 0.7768, 0.8929], ["O", 0.0119, 0.8529, 0.2307], ["Ti", 0.033, 0.6894, 0.5715], ["Ti", 0.0089, 0.2971, 0.9341], ["O", 0.2421, 0.1158, 0.4825], ["Al", 0.1884, 0.2528, 0.4218], ["O", 0.1756, 0.636, 0.5095], ["O", 0.249, 0.9586, 0.6978], ["O", 0.1393, 0.7459, 0.7054], ["Ti", 0.1215, 0.8854, 0.7877], ["O", 0.1246, 0.4514, 0.3911], ["N", 0.9733, 0.7192, 0.4137], ["O", 0.8117, 0.5273, 0.7984], ["Ti", 0.7202, 0.6718, 0.6759], ["Al", 0.5329, 0.0348, 0.9471], ["O", 0.6696, 0.3016, 0.7691], ["O", 0.5431, 0.2505, 0.5952], ["Al", 0.8646, 0.8394, 0.8534], ["O", 0.6013, 0.6798, 0.1444], ["O", 0.1428, 0.3233, 0.5542], ["O", 0.9061, 0.094, 0.1419], ["Al", 0.928, 0.0978, 0.7308], ["Al", 0.2849, 0.5741, 0.1976], ["Ti", 0.0583, 0.1048, 0.2029], ["Al", 0.4003, 0.0273, 0.7345], ["Al", 0.2309, 0.2846, 0.1269], ["Al", 0.4077, 0.1773, 0.5296], ["O", 0.6015, 0.8887, 0.0809], ["O", 0.8283, 0.8997, 0.9931], ["O", 0.1187, 0.3179, 0.8014], ["Ti", 0.4792, 0.8114, 0.1822], ["Al", 0.1509, 0.4797, 0.7828], ["O", 0.4475, 0.0236, 0.5852], ["O", 0.4222, 0.9515, 0.2522], ["Ti", 0.6445, 0.4443, 0.8407], ["N", 0.4702, 0.4098, 0.8221], ["N", 0.5408, 0.7843, 0.351], ["O", 0.0784, 0.885, 0.5359], ["O", 0.1882, 0.9186, 0.9239], ["Al", 0.1646, 0.0132, 0.5678], ["O", 0.188, 0.0323, 0.1437], ["O", 0.5089, 0.6463, 0.9127], ["O", 0.0449, 0.5273, 0.671], ["O", 0.4516, 0.1186, 0.3852], ["Ti", 0.4562, 0.1193, 0.2157], ["O", 0.598, 0.562, 0.7079], ["O", 0.3332, 0.199, 0.685], ["Ti", 0.6938, 0.8189, 0.4029], ["Ti", 0.7894, 0.4472, 0.1196], ["O", 0.9163, 0.5232, 0.2307], ["O", 0.124, 0.6206, 0.2252], ["O", 0.6309, 0.9655, 0.4578], ["O", 0.3676, 0.2679, 0.2139], ["O", 0.372, 0.7238, 0.7507]]}, "structure_after_r2scan": {"lattice_angstrom": [[11.151, 0.017, -0.406], [0.017, 11.388, -0.156], [-0.406, -0.156, 11.106]], "sites_fractional": [["O", 0.3165, 0.3003, 0.9755], ["O", 0.2084, 0.4362, 0.1436], ["O", 0.1098, 0.2235, 0.0442], ["O", 0.3533, 0.7077, 0.2397], ["Al", 0.4261, 0.3717, 0.339], ["Al", 0.2774, 0.9629, 0.0403], ["Al", 0.6719, 0.266, 0.3075], ["Ti", 0.9854, 0.8797, 0.3811], ["O", 0.6007, 0.1592, 0.2036], ["O", 0.418, 0.5276, 0.0899], ["N", 0.909, 0.1839, 0.8793], ["Ti", 0.4207, 0.5693, 0.7271], ["O", 0.8087, 0.3697, 0.6016], ["O", 0.7737, 0.8294, 0.2618], ["O", 0.6718, 0.7652, 0.5629], ["Ti", 0.9283, 0.57, 0.942], ["Al", 0.161, 0.2044, 0.6787], ["O", 0.7271, 0.1992, 0.4417], ["N", 0.4171, 0.5928, 0.5537], ["Al", 0.706, 0.2585, 0.6056], ["O", 0.8744, 0.6289, 0.0983], ["Al", 0.422, 0.6816, 0.4036], ["O", 0.7714, 0.3278, 0.2129], ["Al", 0.8846, 0.4825, 0.6667], ["O", 0.0301, 0.0512, 0.3385], ["O", 0.9723, 0.711, 0.8983], ["Al", 0.5199, 0.2624, 0.7635], ["O", 0.5759, 0.3759, 0.3464], ["O", 0.4003, 0.0653, 0.0519], ["O", 0.0523, 0.4789, 0.8979], ["O", 0.3569, 0.8237, 0.0311], ["O", 0.4838, 0.1331, 0.8315], ["O", 0.9254, 0.9503, 0.8061], ["Al", 0.763, 0.0599, 0.4906], ["O", 0.6799, 0.0884, 0.9675], ["O", 0.3444, 0.325, 0.4635], ["N", 0.6732, 0.4858, 0.0096], ["O", 0.3625, 0.5184, 0.3376], ["O", 0.8583, 0.9427, 0.4638], ["Ti", 0.3716, 0.4376, 0.9442], ["Ti", 0.8341, 0.07, 0.9823], ["Ti", 0.2804, 0.5058, 0.5127], ["O", 0.2732, 0.4566, 0.6619], ["Ti", 0.2585, 0.7938, 0.589], ["O", 0.7887, 0.116, 0.6407], ["N", 0.3615, 0.8203, 0.4783], ["O", 0.7393, 0.7691, 0.8125], ["O", 0.2704, 0.535, 0.8615], ["Ti", 0.9799, 0.672, 0.2447], ["O", 0.1242, 0.2616, 0.2638], ["Ti", 0.716, 0.8275, 0.1091], ["Al", 0.5514, 0.5901, 0.035], ["Ti", 0.0833, 0.4388, 0.2609], ["O", 0.0643, 0.0804, 0.7013], ["O", 0.4592, 0.9252, 0.8471], ["O", 0.8532, 0.6254, 0.6106], ["O", 0.9184, 0.3964, 0.0331], ["Ti", 0.4669, 0.9464, 0.4327], ["Al", 0.4059, 0.7851, 0.8818], ["O", 0.0138, 0.8237, 0.2268], ["Ti", 0.0182, 0.6681, 0.5723], ["Ti", 0.0164, 0.2987, 0.9293], ["O", 0.2649, 0.1189, 0.4273], ["Al", 0.1946, 0.2676, 0.4172], ["O", 0.1784, 0.648, 0.5262], ["O", 0.2579, 0.9399, 0.6924], ["O", 0.0704, 0.7851, 0.6806], ["Ti", 0.1112, 0.9286, 0.7635], ["O", 0.142, 0.4253, 0.4147], ["N", 0.9592, 0.716, 0.4146], ["O", 0.8211, 0.5197, 0.8095], ["Ti", 0.7152, 0.6745, 0.6845], ["Al", 0.5271, 0.0359, 0.9577], ["O", 0.6794, 0.302, 0.7841], ["O", 0.5415, 0.2426, 0.6067], ["Al", 0.8725, 0.8272, 0.8769], ["O", 0.5993, 0.707, 0.1274], ["O", 0.1011, 0.2108, 0.5276], ["O", 0.9092, 0.1062, 0.1259], ["Al", 0.9114, 0.093, 0.7431], ["Al", 0.2948, 0.5661, 0.1932], ["Ti", 0.0634, 0.1126, 0.191], ["Al", 0.3959, 0.031, 0.7302], ["Al", 0.2457, 0.2886, 0.1107], ["Al", 0.4059, 0.1727, 0.5263], ["O", 0.5875, 0.9203, 0.0872], ["O", 0.8273, 0.8959, 0.0102], ["O", 0.1154, 0.3095, 0.7827], ["Ti", 0.467, 0.8095, 0.1867], ["Al", 0.15, 0.4655, 0.7702], ["O", 0.4513, 0.0215, 0.5838], ["O", 0.42, 0.9502, 0.2569], ["Ti", 0.6566, 0.4506, 0.8426], ["N", 0.4784, 0.4136, 0.8207], ["N", 0.5476, 0.7776, 0.3515], ["O", 0.1209, 0.9065, 0.4893], ["O", 0.1769, 0.944, 0.9101], ["Al", 0.1323, 0.0596, 0.4675], ["O", 0.182, 0.02, 0.1465], ["O", 0.4883, 0.653, 0.9001], ["O", 0.0387, 0.5156, 0.6586], ["O", 0.4764, 0.1221, 0.39], ["Ti", 0.4551, 0.1183, 0.2225], ["O", 0.6007, 0.5656, 0.718], ["O", 0.3141, 0.1724, 0.6707], ["Ti", 0.6993, 0.8221, 0.4148], ["Ti", 0.8073, 0.4478, 0.1313], ["O", 0.9332, 0.4932, 0.2683], ["O", 0.1306, 0.6027, 0.2387], ["O", 0.6381, 0.9688, 0.4486], ["O", 0.3662, 0.2661, 0.2224], ["O", 0.3422, 0.7272, 0.7375]]}, "run_times": ["r²SCAN and HSE06 on the channel's crystal in our DFT code (8 atoms): 8 s on 16 vCPUs (Intel Xeon).", "melt, quench and vibrations of the glass with PET-MAD, 6 runs (112 atoms): 2,227 to 2,305 s each on 4 vCPUs (AMD EPYC).", "r²SCAN relaxation of the glass in our DFT code, 6 runs (112 atoms): 220 to 938 s each on 16 vCPUs (AMD EPYC).", "levels of the glass in our DFT code, once with HSE06 and twice with dielectric-dependent PBE0, 6 runs (112 atoms): 280 to 652 s each on 16 vCPUs (AMD EPYC).", "melt and quench of the insulator on the channel with PET-MAD, 10 runs (286 atoms): 1,149 to 1,567 s each on 16 vCPUs (AMD EPYC).", "r²SCAN relaxation of the stack in our DFT code, 10 runs (382 atoms): 192 to 614 s each on 16 vCPUs (Intel Xeon)."]}